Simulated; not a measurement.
{"formula": "Zr3SiC", "space_group": "Cmcm", "property": "electron–phonon coupling and superconductivity", "method": {"name": "Harmonic phonons and their coupling to the electrons by linear response in r²SCAN, without spin–orbit coupling, and then the isotropic Eliashberg equations, with an assumed μ* of 0.13, the conventional value (arXiv:cond-mat/9604124), which we take at the phonons' root mean square energy", "program": "dft", "known_error": "In our tests on 39 superconductors it gave 0.3 to 5.5 times the measured transition temperature, and typically 1.3 times, on 20 its λ was typically 1.5 times the value inferred from experiment, and a few metals that hardly superconduct, or don't, got transitions of up to 12 K."}, "notes": ["The mesh of phonons stands for a supercell 11 Å wide. The electrons' smearing of 0.4 eV, with which the phonons were calculated, can hide a weak charge-density wave. For the sums over the Fermi surface, the phonons and their coupling were interpolated onto a much denser mesh.", "With an eighth of the points on the mesh for the Fermi surface, λ comes out within 1%, and the transition within 0.1 K. The full mesh's density of states is within 3% of the converged one. The phonons' own mesh wasn't refined. At q = (0, 0, 0.5), q = (0, 1, 0), q = (0.5, 0.5, 0) and q = (0.5, 0.5, 0.5) in the reciprocal axes of the cell that is given, where a distortion would double the primitive cell, the phonons are merely interpolated, so an instability there could be missed.", "Our own script gets the gap at 0 K, which is Δ and not 2Δ, from the isotropic transition by Mitrović's fit, the coherence length from that gap, and the penetration depth from λ and the plasma energy, as means over directions for a crystal without defects."], "caution": "Some of these results are doubtful; see the notes after them.", "structure": {"cell": {"a": 3.491, "b": 11.212, "c": 8.821}, "sites": [["Zr", "4c", 0, 0.0583, 0.25], ["Zr", "8f", 0, 0.3689, 0.0512], ["Si", "4c", 0, 0.7489, 0.25], ["C", "4a", 0, 0, 0]], "relaxed_in": "r²SCAN", "starting_structure": "a calculated one from the Alexandria database"}, "values": {"electron_phonon_coupling_lambda": 0.39, "lambda_by_the_element_that_moves": {"Zr": 0.27, "Si": 0.08, "C": 0.04}, "three_lowest_branches_share_of_lambda_percent": 18, "most_strongly_coupled_share_of_the_zone_that_gives_half_of_lambda_percent": 46, "superconducting_temperature_K": 0.36, "superconducting_temperature_at_other_mu_star_K": {"0.10": 0.89, "0.16": 0.11}, "superconducting_temperature_anisotropic_K": 0.37, "superconducting_temperature_by_mcmillans_formula_K": 0.41, "superconducting_temperature_by_allen_and_dynes_formula_K": 0.42, "superconducting_gap_meV": 0.055, "london_penetration_depth_nm": 61, "coherence_length_nm": 1200, "sommerfeld_coefficient_with_phonon_enhancement_mJ_per_K2_per_mol_of_formula_units": 8.3, "states_of_both_spins_at_fermi_level_per_eV_per_atom": 0.51, "plasma_energy_eV": 3.8, "root_mean_square_fermi_speed_1e6_m_per_s": 0.43, "coupling_weighted_logarithmic_mean_phonon_energy_meV": 24, "coupling_weighted_root_mean_square_phonon_energy_meV": 31, "lambda_times_mean_square_phonon_energy_meV2": 370, "phonon_energy_below_which_half_of_lambda_lies_meV": 22, "highest_phonon_energy_meV": 74}, "ground_state": {"method": "r²SCAN", "program": "dft", "energy_above_hull_meV_per_atom": 29, "magnetic_order": "none"}, "notes_on_the_results": {"notes": ["The anisotropic transition temperature is from equations that let the gap vary over the Fermi surface, and follow the density of states away from the Fermi level. At a quarter of that temperature, the middle 90% of the states at the Fermi level have gaps of 0.047 to 0.068 meV, a spread of 38% of their mean. With a transition under 1 K, that spread is unsure, and isn't among the values."]}, "run_times": {"this_property": ["r²SCAN single point, 2 runs (10 atoms): 7 s (81 k-points) and 20 s (576 k-points) on 4 vCPUs (Intel Xeon 6975P-C).", "r²SCAN relaxation (10 atoms, 288 k-points, 4 steps): 14 s on 4 vCPUs (AMD EPYC 9R45).", "r²SCAN DFPT electron–phonon coupling with its ground state, Boltzmann resistivity and Eliashberg equations (10 atoms, 270 k-points, 10-point q-mesh, 5,120-point fine k- and q-mesh): 69 min on 60 vCPUs (Intel Xeon).", "Together these used 69 vCPU-hours."]}}